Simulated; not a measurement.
{"formula": "YAuOTe", "space_group": "P4/nmm", "property": "Mössbauer parameters", "of": {"nucleus": "197Au"}, "method": {"name": "r²SCAN", "program": "dft", "known_error": "Those of linear gold(I) were 11 to 38% too small, and those of square-planar gold(III) up to 1.9 mm/s off, most of all where the measured one is near zero."}, "notes": ["Spin–orbit coupling is left out, which can move the gradients at and beside Au and Te. In our tests it moved some heavy elements' by next to nothing, and Bi's in Bi₂Se₃ by over half.", "The line was fitted to shifts from −1.47 to +2.45 mm/s, so one outside that range may be further off.", "The remaining notes are on the crystal's structure and ground state.", "With spin–orbit coupling a gap in r²SCAN is usually too narrow, so it needn't be nearer the real one than the gap without."], "caution": "The crystal's structure or ground state is in some doubt; see the notes after the results.", "values": {"sites": {"Au": {"isomer_shift_mm_per_s": null, "quadrupole_splitting_mm_per_s": 0.41, "Vzz_1e21_V_per_m2": 3.9, "asymmetry": 0, "Vzz_axis": "along c"}}}, "structure": {"origin_choice": 2, "cell": {"a": 4.007, "c": 10.123}, "sites": [["Y", "2c", 0.25, 0.25, 0.3946], ["Au", "2a", 0.75, 0.25, 0], ["O", "2b", 0.75, 0.25, 0.5], ["Te", "2c", 0.25, 0.25, 0.7872]], "relaxed_in": "r²SCAN", "starting_structure": "a calculated one from the Open Quantum Materials Database"}, "ground_state": {"method": "r²SCAN", "program": "dft", "energy_above_hull_meV_per_atom": 137, "magnetic_order": "none"}, "notes_on_the_results": {"notes": ["The parameters are for atoms at rest. Velocities are for the γ ray of 77.3 keV. The splitting has the sign of eQVzz, for the ground level's tabulated quadrupole moment Q of +547 mb (Stone, IAEA, INDC(NDS)-0833, 2021).", "At Au the isomer shift comes out as −1.96 mm/s.", "By Löwdin's projections in the DFT code, Au's d orbitals hold 9.79 electrons, and dxy + dx²−y² − (dxz + dyz)/2 − dz² is −0.01, with z along the axis of Vzz. These counts move charge from anions to cations, so they compare only between sites with like neighbours, and to about 0.03 electron. A positive imbalance makes Vzz more positive, but uneven p orbitals, which aren't counted, often outweigh it.", "The isomer shift is against a source in Pt, from the density at the nucleus by a straight line that is fitted to the measured shifts of 12 sites. It misses those by nearly a fifth of their range, so the shift isn't given as a value.", "The remaining notes are on the crystal's structure and ground state.", "Without spin–orbit coupling, a narrow gap in r²SCAN of a compound of Sb, Te, Hg or Tl can be too wide as well as too narrow."]}, "run_times": {"this_property": ["r²SCAN single point with electric field gradients (8 atoms, 256 k-points): 27 s on 4 vCPUs (Intel Xeon).", "r²SCAN single point (8 atoms, 256 k-points): 20 s on 4 vCPUs (Intel Xeon).", "Together these used 3.1 vCPU-minutes."]}}